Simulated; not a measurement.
{"formula": "Ti2FeNiIr2In2", "space_group": "P-4m2", "property": "Bader charges", "method": {"name": "r²SCAN, with Bader's analysis of the density", "program": "our DFT code", "known_error": "In our tests on over 100 crystals, our DFT code's and VASP's mean charges of an element differed by 0.01 e in the median, and by about 0.3 e at most, in perchlorates, where our DFT code's match a calculation with all the electrons."}, "notes": ["Sites are numbered by element in the order of the structure's list, and are given only where an element's atoms differ by 0.05 e or more.", "A Bader charge is not an oxidation state: in a salt it's usually smaller, and in an alloy it also counts how the atoms share the space.", "Our own script averages the atoms' charges, and gives any maximum of the density on a bond between two like atoms of a non-metal or metalloid to those atoms.", "Electrons between the atoms, as in an electride, count as an atom's unless the density has a maximum there.", "The values leave out spin–orbit coupling.", "The remaining notes are on the crystal's structure and ground state.", "r²SCAN puts the magnetic metals Cr, Fe and Co too low in energy beside many of their compounds, so one that has been made can seem unstable, most of all where that element is among its competing phases.", "r²SCAN can give a metal moments that are too large, or that the real one lacks, and can choose the wrong order."], "structure": {"cell": {"a": 4.4, "c": 6.258}, "sites": [["Ti", "2g", 0, 0.5, 0.2455], ["Fe", "1a", 0, 0, 0], ["Ni", "1c", 0.5, 0.5, 0.5], ["Ir", "1b", 0.5, 0.5, 0], ["Ir", "1d", 0, 0, 0.5], ["In", "2g", 0, 0.5, 0.7471]], "relaxed_in": "r²SCAN", "starting_structure": "a calculated one from the Open Quantum Materials Database"}, "values": {"mean_charges_e": {"Ti": 1.46, "Fe": -0.1, "Ni": -0.37, "Ir": -1.67, "In": 0.44}, "charges_of_unlike_sites_e": {"Ir1": -1.7, "Ir2": -1.63}, "mean_basin_volumes_Å3": {"Ti": 9.7, "Fe": 13.5, "Ni": 13.8, "Ir": 22.1, "In": 15.1}}, "ground_state": {"method": "r²SCAN", "program": "our DFT code", "energy_above_hull_meV_per_atom": 106, "magnetic_order": "antiferromagnetic"}, "run_times": {"this_property": ["Our DFT code, r²SCAN single point with Bader charges (16 atoms, 360 k-points, spin-polarised): 38 s on 16 vCPUs (AMD EPYC)."]}}